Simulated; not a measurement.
{"formula": "Cu2CdSnSe3S", "space_group": "Cm", "property": "phonon spectrum", "method": {"name": "harmonic phonons by finite displacements in r²SCAN", "program": "The DFT code for the forces and phonopy 4.13 for the dynamical matrices, with our own scripts for the force constants, their interpolation and the sums", "known_error": "In our tests on crystals that r²SCAN makes metals without moments, the entropy at 298 K was typically 2% from the measured one and at worst 13% too low (13 crystals), the highest optical frequency at Γ, without any longitudinal shift, typically 4% and at worst 14% (14), and the zone's boundary wasn't tested. Those tests had phonopy's usual interpolation, and not this one, which hasn't been tested against measurement. It's least sure for the softest sound waves, which it can make too stiff or too soft, and so for the displacements, above all in layers, chains or molecules."}, "notes": ["The force constants are from frozen waves at 6 distinct wavevectors, on a superlattice that is at least 11 Å across.", "The electrons are smeared by 0.15 eV, which weakens any anomaly that comes from the Fermi surface.", "The sums over the modes are given whether or not the crystal survives to each temperature, and leave out anharmonicity, thermal expansion and the electrons' part.", "The k-points can move a metal's low modes far: in our tests a denser mesh raised one by half in one metal, and made a large imaginary one real in another.", "An instability that the Fermi surface causes between the calculated wavevectors could be missed, as could a weak one to a uniform strain.", "The Debye temperature is that of a Debye spectrum with the same mean frequency, and can lie far from the usual one, which rests on the sound waves.", "Wavevectors q are in the reciprocal axes of the conventional cell. After ≡ comes the shortest equivalent one.", "The values leave out spin–orbit coupling.", "The remaining notes are on the crystal's structure and ground state.", "r²SCAN puts Cu's and Ag's filled d levels too high, so such a compound's gap is typically 0.6 to 1.1 eV too narrow, and can close."], "caution": "Some of these results are doubtful; see the notes after them.", "structure": {"cell": {"a": 8.172, "b": 8.185, "c": 6.962, "beta": 125.59}, "sites": [["Cu", "4b", 0, 0.2357, 0], ["Cd", "2a", 0.4854, 0, 0.4789], ["Sn", "2a", 0.9977, 0, 0.4849], ["Se", "2a", 0.6104, 0, 0.2018], ["Se", "4b", 0.1355, 0.2452, 0.7686], ["S", "2a", 0.0995, 0, 0.2129]], "relaxed_in": "r²SCAN", "starting_structure": "a calculated one from the Open Quantum Materials Database"}, "values": {"has_imaginary_modes": false, "highest_frequency_cm-1": 314, "optical_frequencies_at_gamma_cm-1": [50, 51, 64, 67, 80, 83, 126, 134, 146, 166, 166, 173, 177, 179, 185, 194, 220, 226, 264, 271, 309], "frequencies_at_zone_boundary_cm-1": {"q = (1, 0, 0) ≡ (0, 1, 0)": [39, 43, 44, 49, 49, 53, 72, 74, 117, 122, 132, 135, 168, 168, 172, 174, 183, 186, 195, 219, 229, 266, 273, 310], "q = (0, 0, 1/2)": [40, 43, 51, 51, 57, 57, 69, 72, 97, 107, 140, 144, 166, 169, 174, 174, 180, 185, 196, 221, 232, 267, 275, 314], "q = (1, 0, 1/2)": [41, 42, 46, 46, 50, 54, 69, 74, 116, 124, 129, 137, 165, 171, 172, 176, 179, 180, 200, 221, 228, 266, 276, 312], "q = (1/2, 1/2, 1/2)": [45, 48, 58, 60, 63, 70, 75, 78, 107, 110, 123, 136, 164, 168, 175, 177, 180, 186, 192, 224, 227, 267, 277, 314], "q = (1/2, 1/2, 0)": [46, 47, 58, 60, 62, 70, 77, 78, 106, 107, 124, 134, 162, 172, 176, 178, 180, 183, 194, 224, 228, 269, 275, 311]}, "dispersion_cm-1": {"(ζ, 0, 0)": {"ζ = 0": [0, 0, 0, 50, 51, 64, 67, 80, 83, 126, 134, 146, 166, 166, 173, 177, 179, 185, 194, 220, 226, 264, 271, 309], "ζ = 1/4*": [23, 25, 49, 51, 56, 63, 67, 79, 81, 126, 132, 143, 167, 168, 173, 177, 180, 183, 195, 221, 229, 265, 272, 310], "ζ = 1/2*": [36, 41, 50, 57, 58, 68, 74, 75, 93, 125, 125, 138, 168, 168, 173, 178, 180, 182, 198, 222, 230, 267, 274, 311], "ζ = 3/4*": [40, 45, 48, 52, 56, 60, 71, 71, 117, 119, 127, 136, 167, 168, 172, 176, 181, 184, 198, 220, 229, 267, 274, 310], "ζ = 1": [39, 43, 44, 49, 49, 53, 72, 74, 117, 122, 132, 135, 168, 168, 172, 174, 183, 186, 195, 219, 229, 266, 273, 310]}, "(0, ζ, 0)": {"ζ = 0": [0, 0, 0, 50, 51, 64, 67, 80, 83, 126, 134, 146, 166, 166, 173, 177, 179, 185, 194, 220, 226, 264, 271, 309], "ζ = 1/4*": [18, 22, 42, 50, 55, 63, 70, 79, 83, 125, 134, 142, 167, 168, 174, 177, 179, 184, 193, 222, 226, 265, 272, 309], "ζ = 1/2*": [32, 42, 50, 52, 60, 69, 75, 76, 84, 123, 133, 138, 168, 171, 174, 175, 180, 184, 193, 224, 226, 266, 273, 310], "ζ = 3/4*": [41, 46, 49, 50, 55, 59, 66, 79, 105, 122, 132, 137, 167, 170, 172, 174, 182, 186, 194, 221, 228, 266, 273, 310], "ζ = 1": [39, 43, 44, 49, 49, 53, 72, 74, 117, 122, 132, 135, 168, 168, 172, 174, 183, 186, 195, 219, 229, 266, 273, 310]}, "(0, 0, ζ)": {"ζ = 0": [0, 0, 0, 50, 51, 64, 67, 80, 83, 126, 134, 146, 166, 166, 173, 177, 179, 185, 194, 220, 226, 264, 271, 309], "ζ = 1/8*": [16, 16, 29, 51, 51, 63, 66, 79, 82, 126, 135, 146, 166, 167, 174, 176, 178, 184, 195, 220, 227, 265, 272, 310], "ζ = 1/4*": [29, 30, 50, 51, 54, 61, 64, 75, 79, 125, 138, 145, 166, 168, 174, 175, 178, 184, 196, 221, 229, 265, 273, 311], "ζ = 3/8*": [38, 40, 51, 51, 58, 58, 71, 73, 83, 117, 139, 144, 166, 168, 174, 174, 179, 185, 196, 221, 231, 266, 274, 313], "ζ = 1/2": [40, 43, 51, 51, 57, 57, 69, 72, 97, 107, 140, 144, 166, 169, 174, 174, 180, 185, 196, 221, 232, 267, 275, 314]}}, "density_of_states": {"bin_width_cm-1": 20, "percent_of_modes": [0, 2, 17, 14, 2, 4, 10, 1, 20, 9, 0, 8, 0, 8, 0, 4]}, "mean_frequency_cm-1": 145, "mean_frequency_by_element_cm-1": {"Cu": 111, "Cd": 97, "Sn": 138, "Se": 151, "S": 255}, "debye_temperature_of_the_mean_frequency_K": 279, "widest_gap_cm-1": 32, "branch_groups": [{"branches": 12, "range_cm-1": [0, 146], "kinetic_energy_percent": {"Cu": 39, "Se": 23, "Cd": 19, "Sn": 15}}, {"branches": 7, "range_cm-1": [162, 200], "kinetic_energy_percent": {"Se": 71, "Cu": 16}}, {"branches": 2, "range_cm-1": [219, 232], "kinetic_energy_percent": {"Se": 56, "Sn": 40}}, {"branches": 2, "range_cm-1": [264, 277], "kinetic_energy_percent": {"S": 84}}, {"branches": 1, "range_cm-1": [309, 314], "kinetic_energy_percent": {"S": 83, "Sn": 15}}], "zero_point_energy_meV_per_atom": 27.1, "vibrational_free_energy_meV_per_atom": {"50 K": 26, "100 K": 20, "200 K": -4, "298 K": -39, "600 K": -189, "1000 K": -449}, "vibrational_entropy_J_per_K_mol_atoms": {"50 K": 6.2, "100 K": 15.6, "200 K": 29.5, "298 K": 38.8, "600 K": 55.7, "1000 K": 68.4}, "isochoric_heat_capacity_J_per_K_mol_atoms": {"50 K": 9.7, "100 K": 17.3, "200 K": 22.4, "298 K": 23.7, "600 K": 24.6, "1000 K": 24.8}, "isochoric_specific_heat_at_298_K_J_per_g_K": 0.302, "mean_on_site_force_constant_N_per_m": {"Cu": 57, "Cd": 84, "Sn": 178, "Se": 123, "S": 133}, "rms_displacement_along_one_axis_at_298_K_Å": {"Cu": 0.141, "Cd": 0.13, "Sn": 0.101, "Se": 0.108, "S": 0.107}, "rms_displacement_along_one_axis_at_0_K_Å": {"Cu": 0.056, "Cd": 0.046, "Sn": 0.039, "Se": 0.044, "S": 0.052}, "rms_displacement_by_axis_at_298_K_Å": {"Cu": {"a": 0.141, "b": 0.136, "c": 0.143}, "Cd": {"a": 0.127, "b": 0.129, "c": 0.132}, "Sn": {"a": 0.103, "b": 0.102, "c": 0.099}, "Se": {"a": 0.111, "b": 0.107, "c": 0.109}, "S": {"a": 0.104, "b": 0.112, "c": 0.101}}}, "ground_state": {"method": "r²SCAN", "program": "dft", "energy_above_hull_meV_per_atom": 13, "magnetic_order": "none"}, "notes_on_the_results": {"notes": ["For the interpolation, each force constant is shared among its pair's periodic images, with weights that fall as the seventh power of their distance, and the shares are then adjusted to meet Born and Huang's conditions of rotational invariance and zero stress. That leaves the modes at the superlattice's own wavevectors as they were calculated.", "The zone's boundary is listed only where a wave doubles the cell. The softest mode there has 41% of its kinetic energy on Cd, 34% on Se and 23% on Sn, and moves the atoms mostly along b. Cd moves furthest.", "It's calculated as a metal, without LO–TO splitting, so if the real crystal has a gap, the top of each band of modes may be too low.", "The dispersion's lines are in the reciprocal axes of the conventional cell, and run from Γ up to the wave that doubles the primitive cell. A point with * is interpolated, which is least sure for the lowest branches, and can make a real mode imaginary, or an imaginary one real."]}, "run_times": {"this_property": ["r²SCAN single point, 121 runs: from 31 s (8 atoms, 576 k-points) to 2.1 min (16 atoms, 288 k-points) on 16 vCPUs (AMD EPYC), summing to 2.7 h.", "phonopy, phonon spectrum and thermal properties from given force constants (8 atoms): 1 s on 4 vCPUs (Intel Xeon).", "phonopy, phonon spectrum and thermal properties from given force constants (8 atoms): 1 s on 1 vCPU (Intel Xeon).", "phonopy, phonon density of states from given force constants (8 atoms): 1 s on 1 vCPU (Intel Xeon).", "phonopy, phonon dispersion from given force constants (8 atoms): 1 s on 1 vCPU (Intel Xeon).", "Together these used 43 vCPU-hours."]}}